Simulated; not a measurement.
{"material": "perovskite PbTiO₃, as a (001) film at −2% biaxial strain", "wanted": "its permittivity, soft modes and gap, as a capacitor's dielectric", "series": ["perovskite ATiO₃, as a (001) film at −2% biaxial strain: A changes", "perovskite PbTiO₃, as a (001) film under biaxial strain: the strain changes", "perovskite PbTiO₃, as a (hkl) film at −2% biaxial strain: the film's plane changes"], "method": "Plane-wave PAW DFT in VASP 6.6.1 (a patched build, r10), at 0 K and without spin, in a neutral periodic cell, Pb₄Ti₄O₁₂. It has a cutoff of 600 eV, mostly the GW potentials, a correction for Pulay stress, and 16 k-points, moved a quarter of a step off Γ. The learned potential PET-MAD searched for distortions from 34 shaken starts, in 2 orientations, and PBEsol relaxed its lowest minimum. Each functional relaxed the atoms and the lattice itself, and went on downhill wherever a vibration at Γ was unstable, alone or with a strain, whose stiffness was taken from the learned potential. So only distortions with this cell's period were tried. The film is a bulk cell with no surfaces, which can stretch and shear out of its plane. Its strain is counted from the stress-free cell's lattice in the same functional, made cubic at its own volume, and is positive in tension. Force constants are by central differences: along all 57 directions in PBEsol, and along the soft and polar ones (14 in r²SCAN+rVV10 and 14 in the LDA) in the others, with PBEsol's between the rest. Optical permittivities and Born charges are by perturbation theory, which VASP doesn't have for meta-GGAs. So each permittivity that is labelled r²SCAN+rVV10 has that functional's structure and forces, but PBEsol's optical part and Born charges on that structure. For fields of 1 MV/cm, the atoms are relaxed at fixed strain under the field's forces on their zero-field Born charges, with the symmetry that the field leaves. Gaps are on a finer mesh through Γ. A hybrid's is for the r²SCAN+rVV10 structure, as PBEsol's gap there plus the hybrid's change from it on a coarse mesh. The dielectric-dependent hybrid is PBE0 with its share of exact exchange set to 1 over PBEsol's mean optical permittivity there.", "definitions": "Permittivities are relative and at fixed strain, for one domain with classical ions at 0 K, and have no part from moving walls, hopping defects or carriers. a, b and c are the conventional axes of the ideal perovskite structure, as this cell deforms them. Where it shears them, values along a, b and c are along the three perpendicular directions that lie nearest to them. A mean is a third of the trace. A numerical range is for every force constant being 0.1 eV/Å² stiffer or softer, and a permittivity is given as over a value where a direction that carries a dipole is too flat to resolve. The permittivity between two fields is the change in electric displacement over the change in field, each applied to the relaxed cell. An axis's soft mode is the lowest transverse vibration that gives at least a tenth of the ions' permittivity along it, or else the one that gives most. Where several give about a tenth, a slight change in the forces can change which that is. Even with no strain, a film's plane can split equal vibrations, and so their share. A negative frequency is an imaginary one. A polar distortion is one that allows a polarisation which the ions on their ideal sites wouldn't, and may be only a dopant's off-centring. Shifts are from the nearest ideal sites, less the anions' mean shift. Their polarisation has no part from the electrons, and includes that of the atoms that move around a dopant or vacancy, which isn't ferroelectricity. Space groups hold within 0.012 Å, and coordinations are Hoppe's effective ones. A cell's framework is the bonds of the cations on Ti's sites, up to 1.3 times each one's mean length. The cell counts as its phase while it keeps most of the ideal framework's bonds, gains few others, and keeps roughly its shape, so it may be tilted, distorted, or rebuilt around a dopant.", "known_errors": ["Against measurements, where the first method is judged by marks that were set beforehand. In these checks alone, a cell with any polar distortion counts as having a 1/ε of 0, since none of the measured crystals is ferroelectric.", "1/ε of titanates and KTaO₃ at room temperature, in r²SCAN+rVV10, PBEsol and the LDA: 5 values are off by a mean 46%, 61% and 32%, or with signs −43%, −61% and −12% (mark 20%). That misses. Scored again afterwards, with each polar cell's own permittivity: 5 values are off by a mean 36%, 42% and 32%, or with signs −33%, −41% and −12%.", "1/ε of rutile, titanates and BaZrO₃ under 50 K, in r²SCAN+rVV10, PBEsol and the LDA: 6 values are off by a mean 32%, 49% and 31%, or with signs −27%, −49% and −2.7% (mark 20%). That misses.", "1/ε between undoped oxides or their axes, in r²SCAN+rVV10, PBEsol and the LDA: 20 changes are off by 23%, 24% and 26% of their mean size (mark 50%); the sign is right in 20, 20 and 20 of 20 (mark 80%). That passes. Scored again afterwards, with each polar cell's own permittivity: 20 changes are off by 24%, 26% and 26% of their mean size; the sign is right in 20, 19 and 20 of 20.", "Whether a crystal, alloy or strained film is ferroelectric when cold, in r²SCAN+rVV10, PBEsol and the LDA: it's right in 17, 15 and 17 of 19 (mark 80%). That passes.", "Anatase's soft mode under strain, with no measurement on strained rutile, in r²SCAN+rVV10, PBEsol and the LDA: 3 changes are off by 113%, 121% and 62% of their mean size (mark 50%); the sign is right in 3, 3 and 3 of 3 (mark 100%). That misses.", "SrTiO₃'s permittivity between ±1 MV/cm at room temperature, from a fit that is probably extrapolated, and which of two directions in rutile a field lowers more, in r²SCAN+rVV10, PBEsol and the LDA: 1 value is off by 39%, 54% and 17%, or with signs 39%, 54% and 17% (mark 30%); the sign is right in 1, 1 and 1 of 1 (mark 100%). That misses.", "Undoped oxides' soft modes at room temperature, in r²SCAN+rVV10, PBEsol and the LDA: 11 values are off by a mean 17%, 27% and 15%, or with signs −14%, −27% and −9% (mark 15%). That misses.", "Lattice constants from rutile to RuO₂, IrO₂ and SnO₂, in r²SCAN+rVV10, PBEsol and the LDA: 6 changes are off by 10%, 17% and 16% of their mean size (mark 20%); the sign is right in 6, 6 and 6 of 6 (mark 100%). That passes.", "Undoped oxides' lattice constants at room temperature, in r²SCAN+rVV10, PBEsol and the LDA: 12 values are off by a mean 0.2%, 0.3% and 1.2%, or with signs −0.2%, −0.3% and −1.2% (mark 0.5%). That passes.", "Undoped oxides' optical permittivity, which for the first method is PBEsol's on its structure, in r²SCAN+rVV10, PBEsol and the LDA: 7 values are off by a mean 15%, 16% and 15%, or with signs 15%, 16% and 15% (mark 10%). That misses.", "Undoped oxides' gaps, mostly optical ones, in HSE06, the dielectric-dependent hybrid, r²SCAN+rVV10, PBEsol and the LDA: 18 values are off by a mean 8%, 6%, 29%, 42% and 40%, or with signs −2.6%, 3.0%, −29%, −42% and −40% (mark 10%); 11 changes are off by 38%, 20%, 38%, 48% and 43% of their mean size (mark 50%); the sign is right in 10, 11, 10, 9 and 10 of 11 (mark 80%). That passes.", "A ferroelectric cell's permittivity is that of one frozen domain. So a dopant or strain that makes it more polar can lower it here, and yet raise it at room temperature, by bringing the Curie point nearer. No such permittivity has a check against measurements.", "A finer k-mesh moved a soft mode's force constant by up to 0.1 eV/Å² in rutile, anatase and SrTiO₃, which is about 3% of a permittivity of 100, and 30% of one of 1,000. Equivalent axes can differ by as much. Four cases were repeated whole on finer meshes, which moved their gaps by under 1%.", "In the first 63 repeats in Quantum ESPRESSO, with other potentials, PBEsol's 1/ε differed by a median 3%. Soft crystals differed more: KTaO₃'s permittivity was about 330 here and 2,500 there, and BaO's 109 and 75.", "The learned potential slightly favours polar forms. Of the first 135 cells that were searched again from another seed, two ended lower, by 1 and 4 meV per formula unit. "], "doubts": ["Some of these results are doubtful; see the notes after them."], "static_permittivity_normal_to_the_film": {"r²SCAN+rVV10": 26.4, "PBEsol": 28.2, "LDA": 30.1}, "static_permittivity_along_a_b_c": {"r²SCAN+rVV10": [141, 141, 26.4], "PBEsol": [180, 180, 28.2], "LDA": [135, 135, 30.1]}, "mean_static_permittivity": {"r²SCAN+rVV10": 102, "PBEsol": 129, "LDA": 99.8}, "optical_permittivity_along_a_b_c": {"PBEsol on the r²SCAN+rVV10 structure": [7.41, 7.41, 6.86], "PBEsol": [7.45, 7.45, 6.92], "LDA": [7.61, 7.61, 7.02]}, "normal to the film": {"static_permittivity's_numerical_range": {"r²SCAN+rVV10": [26.1, 26.7], "PBEsol": [27.8, 28.5], "LDA": [29.8, 30.5]}, "permittivity_between_fields_of_±1_MV_per_cm": {"r²SCAN+rVV10": 26.3, "PBEsol": 28.1, "LDA": 30.1}, "polarisation_gained_in_each_field_uC_per_cm2": {"r²SCAN+rVV10": [2.29, 2.19], "PBEsol": [2.46, 2.34], "LDA": [2.65, 2.5]}, "energy_stored_in_each_field_J_per_cm3": {"r²SCAN+rVV10": [1.18, 1.08], "PBEsol": [1.24, 1.15], "LDA": [1.36, 1.23]}}, "soft_mode_along_a_b_c_per_cm": {"r²SCAN+rVV10": [85, 85, 148], "PBEsol": [78, 78, 142], "LDA": [85, 85, 146]}, "its_share_of_the_ions'_permittivity": {"r²SCAN+rVV10": [0.67, 0.67, 0.61], "PBEsol": [0.7, 0.7, 0.59], "LDA": [0.68, 0.68, 0.6]}, "the_cell's_lowest_and_highest_optical_vibration_per_cm": {"PBEsol": [49, 818]}, "gap_eV": {"r²SCAN+rVV10": 2.05, "PBEsol": 1.69, "LDA": 1.53, "HSE06": 2.95, "dielectric-dependent hybrid": 2.8}, "dielectric-dependent_hybrid's_share_of_exact_exchange": 0.138, "space_group": {"r²SCAN+rVV10": "P4mm, with a polar distortion", "PBEsol": "P4mm, with a polar distortion", "LDA": "P4mm, with a polar distortion"}, "a_b_c_A": {"r²SCAN+rVV10": [3.906, 3.906, 4.135], "PBEsol": [3.911, 3.911, 4.112], "LDA": [3.844, 3.844, 4.086]}, "angles_deg": {"r²SCAN+rVV10": [90.0, 90.0, 90.0], "PBEsol": [90.0, 90.0, 90.0], "LDA": [90.0, 90.0, 90.0]}, "volume_per_formula_unit_A3": {"r²SCAN+rVV10": 63.1, "PBEsol": 62.9, "LDA": 60.39}, "mean_polar_shift_of_Ti_along_a_b_c_A": {"r²SCAN+rVV10": [0.0, 0.0, -0.314], "PBEsol": [0.0, 0.0, -0.301], "LDA": [0.0, 0.0, -0.293]}, "polarisation_of_the_ions'_shifts_by_formal_charges_uC_per_cm2": {"r²SCAN+rVV10": 55.8, "PBEsol": 54.2, "LDA": 53.9}, "mean_angle_at_the_anions_that_join_octahedra_deg": {"r²SCAN+rVV10": 167.5, "PBEsol": 168.0, "LDA": 167.9}, "as_a_film": {"normal_along_a_b_c": [0.0, 0.0, 1.0], "mean_stress_in_the_plane_GPa": {"r²SCAN+rVV10": 1.4, "PBEsol": 1.8, "LDA": -0.8}, "energy_over_the_stress-free_cell_meV_per_formula_unit": {"r²SCAN+rVV10": 4.0, "PBEsol": 8.4, "LDA": 1.1}}, "what_explains_them_in_r²SCAN+rVV10": {"by_element": {"Pb": {"mean_bond_A": 2.646, "shortest_bond_A": 2.518, "coordination": 8.3, "largest_shift_A": 0.47, "mean_PBEsol_born_charge_along_a_b_c_e": [3.74, 3.74, 3.47]}, "Ti": {"mean_bond_A": 1.922, "shortest_bond_A": 1.769, "coordination": 4.9, "largest_shift_A": 0.31, "mean_PBEsol_born_charge_along_a_b_c_e": [6.16, 6.16, 5.31]}, "O": {"largest_shift_A": 0.02, "mean_PBEsol_born_charge_along_a_b_c_e": [-3.3, -3.3, -2.93]}}, "framework's_bonds": {"ideal": 24, "lost": 0, "new": 0}, "valence_edge": {"over_the_mean_potential_at_the_oxygen_cores_eV": 122.95, "elements'_shares": {"O": 0.66, "Pb": 0.33}}, "conduction_edge": {"over_the_mean_potential_at_the_oxygen_cores_eV": 125.0, "elements'_shares": {"Ti": 0.98}}}, "changes": {"from": "perovskite PbTiO₃, as a (001) film at 0% biaxial strain", "1000 over the static permittivity normal to the film": {"r²SCAN+rVV10": 35.4, "PBEsol": 32.5, "LDA": 32.5, "methods_agree_on_the_sign": "yes"}, "1000 over the mean static permittivity": {"r²SCAN+rVV10": 6.8, "PBEsol": 4.2, "LDA": 8.5, "methods_agree_on_the_sign": "yes"}, "the permittivity between fields of ±1 MV/cm normal to the film": {"r²SCAN+rVV10": -270.7, "PBEsol": -238.9, "LDA": -398.9, "methods_agree_on_the_sign": "yes"}, "the gap, in eV": {"r²SCAN+rVV10": -0.21, "PBEsol": -0.22, "LDA": -0.18, "HSE06": -0.17, "dielectric-dependent hybrid": -0.15, "methods_agree_on_the_sign": "yes"}}, "r²SCAN+rVV10_structure": {"cell_A": [[3.906, 3.906, 0.0], [3.906, -3.906, 0.0], [0.0, 0.0, -8.27]], "fractional_positions": {"Pb": "0.0000 0.0000 0.5380; 0.0000 0.0000 0.0380; 0.5000 0.5000 0.5380; 0.5000 0.5000 0.0380", "Ti": "0.0000 0.5000 0.7689; 0.0000 0.5000 0.2689; 0.5000 0.0000 0.7689; 0.5000 0.0000 0.2689", "O": "0.0000 0.5000 0.4829; 0.0000 0.5000 0.9829; 0.2500 0.2500 0.7301; 0.5000 0.0000 0.4829; 0.2500 0.2500 0.2301; 0.5000 0.0000 0.9829; 0.2500 0.7500 0.7301; 0.2500 0.7500 0.2301; 0.7500 0.2500 0.7301; 0.7500 0.7500 0.7301; 0.7500 0.2500 0.2301; 0.7500 0.7500 0.2301"}}, "notes_on_the_results": {"doubts": ["In r²SCAN+rVV10, PBEsol and the LDA the cell is polar, so its permittivity may be a frozen ferroelectric's, and far from that at room temperature."]}, "run_times": ["a search with the learned potential PET-MAD, 2 runs (20 atoms): 76 to 87 s each on 16 vCPUs (AMD EPYC).", "PBEsol relaxation in VASP, 4 runs (20 atoms): 95 to 377 s each on 16 vCPUs (AMD EPYC, Intel Xeon).", "PBEsol forces on displaced atoms in VASP, 2 runs (20 atoms): 753 to 895 s each on 16 vCPUs (AMD EPYC).", "r²SCAN+rVV10 relaxation in VASP, 2 runs (20 atoms): 855 to 903 s each on 16 vCPUs (AMD EPYC).", "PBEsol permittivity and Born charges by perturbation theory in VASP, 3 runs (20 atoms): 804 to 1,710 s each on 16 vCPUs (AMD EPYC, Intel Xeon).", "r²SCAN+rVV10 forces on displaced atoms in VASP, 4 runs (20 atoms): 616 to 724 s each on 16 vCPUs (AMD EPYC, Intel Xeon).", "r²SCAN+rVV10 relaxation under constant forces in VASP, 2 runs (20 atoms): 1,048 to 1,189 s each on 16 vCPUs (AMD EPYC).", "r²SCAN+rVV10 levels on a fine mesh in VASP (20 atoms): 464 s on 16 vCPUs (AMD EPYC).", "PBEsol relaxation under constant forces in VASP, 2 runs (20 atoms): 152 to 264 s each on 16 vCPUs (AMD EPYC, Intel Xeon).", "PBEsol levels on a fine mesh in VASP, 3 runs (20 atoms): 129 to 195 s each on 16 vCPUs (AMD EPYC, Intel Xeon).", "LDA relaxation in VASP, 2 runs (20 atoms): 201 to 854 s each on 16 vCPUs (AMD EPYC, Intel Xeon).", "LDA forces on displaced atoms in VASP, 2 runs (20 atoms): 353 to 1,448 s each on 16 vCPUs (AMD EPYC).", "LDA permittivity and Born charges by perturbation theory in VASP (20 atoms): 852 s on 16 vCPUs (AMD EPYC).", "LDA relaxation under constant forces in VASP, 2 runs (20 atoms): 119 to 160 s each on 16 vCPUs (AMD EPYC, Intel Xeon).", "LDA levels on a fine mesh in VASP (20 atoms): 209 s on 16 vCPUs (AMD EPYC).", "HSE06 single point in VASP, 2 runs (20 atoms): 559 to 578 s each on 32 vCPUs (AMD EPYC, Intel Xeon).", "dielectric-dependent hybrid single point in VASP (20 atoms): 491 s on 32 vCPUs (AMD EPYC)."]}